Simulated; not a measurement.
{"formula": "Au8Zn5Ga", "space_group": "I-4", "property": "Mössbauer parameters", "of": {"nucleus": "197Au"}, "method": {"name": "r²SCAN", "program": "dft", "known_error": "Those of linear gold(I) were 11 to 38% too small, and those of square-planar gold(III) up to 1.9 mm/s off, most of all where the measured one is near zero."}, "notes": ["Spin–orbit coupling is left out, which can move the gradients at and beside Au. In our tests it moved some heavy elements' by next to nothing, and Bi's in Bi₂Se₃ by over half.", "The line was fitted to shifts from −1.47 to +2.45 mm/s, so one outside that range may be further off."], "values": {"sites": {"Au1": {"isomer_shift_mm_per_s": null, "quadrupole_splitting_mm_per_s": 0.83, "Vzz_1e21_V_per_m2": 7.72, "asymmetry": 0.31, "Vzz_axis": "at 86° to its shortest bond (to Zn)"}, "Au2": {"isomer_shift_mm_per_s": null, "quadrupole_splitting_mm_per_s": -0.6, "Vzz_1e21_V_per_m2": -5.51, "asymmetry": 0.42, "Vzz_axis": "at 56° to its shortest bond (to Ga)"}}}, "structure": {"cell": {"a": 7.611, "c": 8.258}, "sites": [["Au", "8g", 0.0716, 0.3288, 0.934], ["Au", "8g", 0.096, 0.1698, 0.2676], ["Zn", "2a", 0, 0, 0], ["Zn", "8g", 0.12, 0.2236, 0.5908], ["Ga", "2c", 0, 0.5, 0.25]], "relaxed_in": "r²SCAN", "starting_structure": "a calculated one from the Alexandria database"}, "ground_state": {"method": "r²SCAN", "program": "dft", "energy_above_hull_meV_per_atom": 87, "magnetic_order": "none"}, "notes_on_the_results": {"notes": ["The parameters are for atoms at rest. Velocities are for the γ ray of 77.3 keV. The splitting has the sign of eQVzz, for the ground level's tabulated quadrupole moment Q of +547 mb (Stone, IAEA, INDC(NDS)-0833, 2021). A site's number counts its element's sites in the structure's order.", "At Au1 the isomer shift comes out as +2.18 mm/s.", "At Au2 the isomer shift comes out as +2.94 mm/s.", "By Löwdin's projections in the DFT code, Au1's d orbitals hold 9.79 electrons, and dxy + dx²−y² − (dxz + dyz)/2 − dz² is −0.01, with z along the axis of Vzz; Au2's d orbitals hold 9.76 electrons, and dxy + dx²−y² − (dxz + dyz)/2 − dz² is 0.00, with z along the axis of Vzz. These counts move charge from anions to cations, so they compare only between sites with like neighbours, and to about 0.03 electron. A positive imbalance makes Vzz more positive, but uneven p orbitals, which aren't counted, often outweigh it.", "The isomer shift is against a source in Pt, from the density at the nucleus by a straight line that is fitted to the measured shifts of 12 sites. It misses those by nearly a fifth of their range, so the shift isn't given as a value."]}, "run_times": {"this_property": ["r²SCAN single point with electric field gradients (14 atoms, 864 k-points): 2.0 min on 4 vCPUs (Intel Xeon).", "r²SCAN single point with electric field gradients on a coarser k-mesh as a check (14 atoms, 384 k-points): 1.8 min on 4 vCPUs (Intel Xeon).", "r²SCAN single point (14 atoms, 384 k-points): 44 s on 16 vCPUs (Intel Xeon).", "Together these used 27 vCPU-minutes."]}}